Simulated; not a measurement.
{"formula": "Ba2CdPuO6", "space_group": "P2_1/c", "property": "band gap", "method": {"name": "HSE06, without phonons or spin–orbit coupling", "program": "dft", "known_error": "We have no test on such magnets, and in our tests on four magnetic dioxides of actinides HSE06 missed the measured gap by 0.3 eV on average."}, "notes": ["Whether the gap is direct is judged in the zone of the magnetic cell, which is twice as large as the crystal's primitive cell and folds its bands.", "Spin–orbit coupling, which is left out, splits a partly filled f shell, and may change this gap markedly.", "The remaining notes are on the crystal's structure and ground state.", "A partly filled 5f shell has several states in r²SCAN, and a calculation can end in one that is up to 0.1 eV per atom above the lowest, with another gap and another ranking of the magnetic orders.", "r²SCAN puts the filled 5f levels of plutonium too high and the empty ones too low, so the real gap may be much wider than r²SCAN's, as it was by 1.5 to 2 eV in our tests of three dioxides.", "r²SCAN can choose the wrong magnetic order, or give one to a crystal that really has none."], "caution": "Some of these results are doubtful; see the notes after them.", "structure": {"cell": {"a": 6.116, "b": 6.041, "c": 10.481, "beta": 125.26}, "sites": [["Ba", "4e", 0.2521, 0.0118, 0.7497], ["Cd", "2a", 0, 0, 0], ["Pu", "2d", 0.5, 0, 0.5], ["O", "4e", 0.2019, 0.0065, 0.2635], ["O", "4e", 0.2781, 0.721, 0.0311], ["O", "4e", 0.3123, 0.2453, 0.0329]], "relaxed_in": "r²SCAN", "starting_structure": "a calculated one from the Alexandria database"}, "values": {"band_gap_eV": 2.74, "gap_type": "direct", "least_direct_gap_eV": 2.74, "band_gap_with_spin_orbit_eV": null}, "ground_state": {"method": "r²SCAN", "program": "dft", "energy_above_hull_meV_per_atom": 0, "band_gap_eV": 0.89, "band_gap_with_spin_orbit_eV": 1.25, "magnetic_order": "antiferromagnetic"}, "notes_on_the_results": {"notes": ["HSE06's state is the lower of two that were found with the d or f orbitals filled differently, by 27 meV per atom.", "HSE06 with spin–orbit coupling isn't set up here for magnets. The change that the coupling makes in r²SCAN would leave a gap of 3.10 eV, but what it does to this partly filled shell there needn't hold in HSE06.", "The remaining notes are on the crystal's structure and ground state.", "The ground state's moments on plutonium are the spins alone, without the orbital moments that spin–orbit coupling brings. The real moments on plutonium, and their order, may be quite different, or they may vanish.", "The ground state's band edges weren't searched for again with spin–orbit coupling, so its gap with that may be too wide.", "Spin–orbit coupling takes the ground state's largest spin moment from 2.05 to 0.05 μB."]}, "run_times": {"this_property": ["HSE06 single point with band energies, 2 runs (40 atoms, 18 k-points, bands at 6 k-points, spin-polarised): 26 to 54 min each on 32 vCPUs (Intel Xeon).", "PBEsol+U single point, 2 runs (40 atoms, 4 k-points, spin-polarised): 62 to 86 s each on 4 vCPUs (Intel Xeon).", "PBEsol+U search for the lowest filling of the orbitals (40 atoms, 4 k-points, spin-polarised, light settings): 4.0 min on 4 vCPUs (Intel Xeon).", "Together these used 43 vCPU-hours."]}}